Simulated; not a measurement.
{"material": "amorphous Si₁₃Sb₇Te₈₀", "family": "selector and phase-change alloys", "design": {"base": "Te", "second": "Sb", "second_percent": 7, "third": "Si", "third_percent": 13, "fourth": null, "fourth_percent": 0}, "nominal_atomic_percent": {"Sb": 7.0, "Si": 13.0, "Te": 80.0}, "method": "One cell of this glass, which learned potentials quenched from the melt and DFT then relaxed. One cell's values scatter about the glass's. The melts were cooled under a load, which was chosen to bring six trial glasses near their measured densities. So fast a quench leaves more disorder than a real glass has, and the composition may really crystallise or unmix. VASP then calculated the cells in r²SCAN+rVV10 at one k-point, without spin. A cell counts as relaxed if no force is over 0.15 eV/Å. A learned potential proposes how the ions follow a strain or a field, and directions in which it slides are pinned. That can leave one cell's modulus a fifth too high. The moduli are Voigt's averages, an upper bound. Neighbours are counted within 0.4 Å of the sum of their covalent radii but not across four-membered rings, and their means are over the atoms. The mean bond length averages each kind of bond's median. The formation energy is from the elements' crystals and molecules, whose runs had their own cutoff and k-meshes, with no correction. The electrons' responses are plain r²SCAN's. The spectrum is of independent electrons on a finer mesh, with the empty bands raised by HSE06's shift. Tauc's line is fitted where α is 100,000 to 400,000 per cm. The index is at 1550 nm, from that spectrum alone. The index leaves out the defects' absorption, below the Tauc gap or under 0.25 eV in r²SCAN. A nearly gapless cell's index can be a fifth from the others'.", "check_against_measurements": {"summary": "Against measurements on chalcogenide films and glasses, this method's mean error, and its root-mean-square error in a change, were: density 3% low and 4% (32 cases, and 1 with no value); Young's modulus 14% low and 20% (32 cases); index 7% high and 11% (18 cases); dielectric constant κ 4% high and 24% (8 cases, and 2 with no value); Tauc gap 22% low and 29% (27 cases). Over amorphous materials of all sorts, they were 1% high and 2% for 50 bond lengths, and 1% high and 13% for 53 coordination numbers. Between like materials the Tauc gap did no better than predicting no change. There were too few cases to judge dielectric constant κ. No formation energy or thermal conductivity was compared.", "properties": {"density": {"bar": "met", "least_change_taken_as_resolved": "10%"}, "Young's modulus": {"bar": "missed, with an error in a change of 20%, against a bar of 13% and 44% for predicting no change", "least_change_taken_as_resolved": "22%"}, "refractive index": {"bar": "missed, with an error in a change of 11%, against a bar of 3.5% and 22% for predicting no change", "least_change_taken_as_resolved": "13%"}, "mean bond length": {"bar": "missed, with an error in a change of 2.7% among films, against a bar of 2% and 22% for predicting no change", "least_change_taken_as_resolved": "4%"}, "mean coordination number": {"bar": "missed, with an error in a change of 13% (15% among films), against a bar of 10% and 69% for predicting no change", "least_change_taken_as_resolved": "17%"}}, "failed": {"Tauc gap, between like materials": "an error in a change of 29%, against a bar of 9% and 24% for predicting no change"}}, "atoms_in_the_cell": {"Sb": 6, "Si": 13, "Te": 79}, "density_g_per_cm3": 5.293, "youngs_modulus_gpa": 18.079, "mean_coordination": 2.388, "mean_bond_length_angstrom": 2.704, "formation_energy_ev_per_atom": 0.056, "bulk_modulus_gpa": 15.338, "shear_modulus_gpa": 6.934, "failures": [], "structure_from_the_learned_potential": {"cubic_cell_side_angstrom": 15.142, "positions_angstrom": {"Sb": [[6.644, 12.956, 0.832], [5.046, 10.387, 8.203], [5.229, 8.629, 12.215], [10.887, 0.708, 4.372], [4.36, 6.176, 9.06], [6.931, 12.3, 11.623]], "Si": [[12.666, 5.491, 8.566], [0.254, 12.534, 4.155], [6.504, 2.898, 7.693], [14.238, 0.884, 2.781], [9.382, 8.918, 4.467], [9.185, 7.409, 1.701], [12.926, 1.961, 12.075], [12.904, 14.02, 10.7], [3.581, 3.89, 5.153], [7.977, 13.202, 8.056], [9.416, 12.603, 5.394], [13.535, 9.305, 14.193], [14.074, 8.721, 10.464]], "Te": [[14.048, 8.905, 5.595], [8.332, 11.139, 9.39], [7.767, 7.821, 6.113], [5.047, 14.02, 13.907], [13.163, 3.417, 7.222], [11.378, 10.157, 15.122], [10.195, 14.152, 7.243], [5.972, 2.244, 14.016], [7.785, 4.598, 13.932], [12.495, 5.023, 0.024], [2.801, 9.326, 14.532], [4.617, 9.121, 1.504], [14.282, 14.727, 4.964], [0.496, 3.026, 2.892], [2.728, 6.43, 11.419], [14.774, 6.477, 4.495], [11.071, 14.08, 13.939], [5.504, 0.701, 7.023], [14.386, 15.058, 12.528], [10.646, 10.508, 5.955], [3.264, 7.365, 5.424], [9.868, 13.522, 3.101], [10.957, 6.812, 7.255], [5.835, 3.523, 10.079], [13.217, 7.518, 12.483], [7.353, 5.96, 2.633], [12.309, 10.173, 9.333], [13.003, 12.43, 0.616], [11.142, 7.488, 3.308], [5.433, 9.016, 5.023], [14.181, 13.031, 8.805], [14.486, 3.797, 11.459], [8.1, 0.642, 14.85], [4.8, 11.651, 2.576], [6.578, 7.728, 9.854], [11.351, 12.32, 11.796], [14.79, 6.895, 8.811], [1.393, 11.13, 5.939], [14.442, 8.091, 1.078], [13.654, 10.825, 3.435], [14.998, 3.744, 0.28], [3.636, 4.569, 13.29], [0.687, 0.624, 8.399], [4.519, 1.629, 2.049], [6.765, 14.931, 9.42], [5.805, 6.538, 14.332], [2.773, 8.648, 8.284], [6.59, 15.073, 2.747], [6.927, 12.489, 5.837], [3.543, 0.84, 11.26], [9.896, 6.972, 14.505], [14.808, 11.341, 13.384], [1.772, 14.062, 10.29], [3.348, 5.438, 3.192], [9.019, 3.14, 7.752], [1.783, 2.282, 12.933], [12.454, 4.909, 4.956], [2.497, 2.841, 8.886], [5.853, 4.605, 5.994], [8.53, 3.651, 1.823], [11.708, 1.042, 10.036], [3.513, 12.62, 6.993], [7.448, 10.064, 13.297], [0.088, 14.715, 0.874], [9.306, 0.629, 12.308], [3.367, 1.42, 4.625], [10.419, 8.142, 9.646], [1.463, 6.843, 15.081], [4.354, 11.361, 10.838], [1.878, 13.13, 2.303], [11.167, 2.855, 13.765], [8.722, 2.484, 4.492], [8.276, 9.73, 2.336], [11.778, 4.833, 10.809], [8.64, 4.004, 10.427], [1.634, 4.353, 6.694], [2.704, 12.619, 13.956], [11.96, 1.512, 1.924], [0.978, 10.0, 11.133]]}}, "structure_relaxed_by_dft": {"cubic_cell_side_angstrom": 15.191, "positions_angstrom": {"Sb": [[6.76, 12.901, 0.837], [5.257, 10.147, 8.579], [4.985, 8.75, 12.485], [10.73, 0.796, 4.572], [4.118, 6.238, 9.056], [6.807, 12.341, 11.878]], "Si": [[12.706, 5.309, 8.274], [0.196, 12.716, 4.253], [6.657, 3.146, 7.896], [14.107, 0.948, 2.938], [9.406, 9.072, 4.479], [9.202, 7.56, 1.688], [13.357, 1.802, 11.874], [12.866, 13.861, 10.6], [3.723, 3.716, 5.216], [7.837, 13.181, 8.26], [9.263, 12.675, 5.526], [13.548, 9.145, 14.076], [14.008, 8.509, 10.372]], "Te": [[14.241, 8.922, 5.806], [8.223, 11.078, 9.555], [7.707, 8.2, 6.196], [5.151, 14.124, 14.011], [13.166, 3.343, 6.73], [11.369, 10.042, 14.973], [10.024, 14.188, 7.421], [6.025, 2.431, 13.895], [7.951, 4.762, 14.048], [12.974, 4.791, 15.111], [2.751, 9.582, 14.526], [4.29, 9.273, 1.676], [14.104, 14.787, 5.104], [0.375, 3.001, 3.259], [2.646, 6.505, 11.535], [14.764, 6.578, 4.496], [11.236, 14.052, 14.065], [5.842, 0.858, 7.168], [14.568, 14.722, 12.31], [10.638, 10.646, 6.004], [3.156, 7.248, 5.263], [9.818, 13.617, 3.254], [10.973, 6.736, 7.09], [6.033, 3.847, 10.228], [13.284, 7.256, 12.434], [7.436, 6.096, 2.715], [12.202, 10.009, 9.397], [12.898, 12.305, 0.515], [11.233, 7.766, 3.203], [5.329, 8.931, 4.889], [14.04, 12.664, 8.693], [0.045, 3.482, 11.639], [8.236, 0.885, 14.626], [4.731, 11.88, 2.481], [6.386, 7.783, 9.785], [11.161, 12.378, 11.859], [14.826, 6.724, 8.702], [1.643, 11.503, 5.974], [14.558, 8.202, 1.012], [13.784, 10.819, 3.705], [0.222, 3.794, 0.594], [3.807, 4.803, 13.419], [1.023, 1.546, 7.843], [4.616, 1.614, 2.009], [6.638, 14.938, 9.634], [5.808, 6.547, 14.512], [2.72, 8.699, 8.239], [6.819, 15.178, 2.594], [6.77, 12.547, 6.031], [3.368, 0.594, 11.282], [9.763, 7.108, 14.499], [14.78, 11.182, 13.138], [1.23, 14.048, 9.674], [3.366, 5.243, 3.227], [9.172, 3.283, 7.858], [1.776, 2.004, 13.213], [12.333, 5.095, 4.666], [3.124, 2.598, 9.353], [5.921, 4.701, 6.047], [8.511, 3.678, 1.998], [12.131, 0.993, 9.795], [3.118, 13.256, 7.483], [7.258, 10.115, 13.576], [14.927, 14.838, 0.946], [9.555, 0.821, 12.165], [3.624, 1.26, 4.622], [10.363, 7.894, 9.563], [1.588, 6.969, 15.119], [4.268, 11.401, 11.002], [1.65, 13.287, 2.231], [11.643, 2.645, 13.645], [8.409, 2.379, 4.565], [8.271, 9.873, 2.356], [12.05, 4.529, 10.573], [9.117, 4.15, 10.514], [1.795, 4.149, 6.824], [2.756, 12.844, 14.08], [11.821, 1.718, 2.163], [0.891, 9.825, 10.981]]}}, "run_times": ["melt and quench on a learned NEP in LAMMPS, and an anneal on PET-MAD-S 1.6, 6 runs (97 to 102 atoms): 849 to 942 s each on 4 vCPUs (AMD EPYC).", "r²SCAN+rVV10 relaxation in VASP, 6 runs (97 to 102 atoms): 1,300 to 3,199 s each on 16 vCPUs (AMD EPYC).", "r²SCAN response to a field in VASP, with no result, 2 runs: 87 to 128 s each on 16 vCPUs (AMD EPYC, Intel Xeon).", "r²SCAN+rVV10 elastic constants in VASP, 5 runs (97 to 102 atoms): 884 to 1,965 s each on 16 vCPUs (AMD EPYC).", "HSE06 levels in VASP, 4 runs (97 to 102 atoms): 167 to 258 s each on 16 vCPUs (AMD EPYC, Intel Xeon).", "r²SCAN optical spectrum in VASP, 4 runs (97 to 102 atoms): 517 to 844 s each on 16 vCPUs (AMD EPYC, Intel Xeon).", "r²SCAN response to a field in VASP, 2 runs (98 to 102 atoms): 7,586 to 18,657 s each on 16 vCPUs (AMD EPYC).", "r²SCAN+rVV10 force constants in VASP (98 atoms): 1,052 s on 16 vCPUs (AMD EPYC)."]}